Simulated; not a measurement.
{"formula": "Zn2In2S5", "space_group": "R3m", "property": "relaxed structure and ground state", "method": {"name": "vdW-DF2", "program": "VASP 6.6.1", "in_general": "The crystal is relaxed with density functional theory in VASP, a plane-wave PAW code, using vdW-DF2, a nonlocal van der Waals functional, with spin. DFT starts from a learned potential's guess (PET-MAD or PET-OMat) where that lies near the starting structure, and from the starting structure too where the guess goes far. A few collinear magnetic orders are tried wherever a moment survives, and the relaxation keeps the starting symmetry unless such an order lowers it. All this is at 0 K, for perfectly ordered crystals, without zero-point energy, spin–orbit coupling or a Hubbard U. VASP gives the energies, forces and stresses, and our own optimiser moves the atoms and the cell, with the stress corrected for the finite cutoff."}, "values": {"volume_Å3_per_atom": 24.63, "density_g_per_cm3": 3.9, "formation_energy_eV_per_atom": -0.679, "band_gap_eV": 0.0, "magnetic_order": "none"}, "structure": {"cell": {"a": 4.019, "c": 47.543}, "sites": [["Zn", "3a", 0, 0, 0], ["Zn", "3a", 0, 0, 0.1698], ["In", "3a", 0, 0, 0.4067], ["In", "3a", 0, 0, 0.586], ["S", "3a", 0, 0, 0.0956], ["S", "3a", 0, 0, 0.2249], ["S", "3a", 0, 0, 0.3526], ["S", "3a", 0, 0, 0.4899], ["S", "3a", 0, 0, 0.9518]], "relaxed_in": "vdW-DF2", "starting_structure": "a calculated one from the Materials Project", "before_relaxation": {"space_group": "R3m", "cell": {"a": 3.922, "c": 46.897}, "sites": [["Zn", "3a", 0, 0, 0], ["Zn", "3a", 0, 0, 0.1711], ["In", "3a", 0, 0, 0.4051], ["In", "3a", 0, 0, 0.5868], ["S", "3a", 0, 0, 0.094], ["S", "3a", 0, 0, 0.2259], ["S", "3a", 0, 0, 0.3517], ["S", "3a", 0, 0, 0.4911], ["S", "3a", 0, 0, 0.9521]]}}, "notes_on_the_results": {"notes": ["Relaxed Zn₂In₂S₅: space group R3m, 9 atoms in the primitive cell, 24.63 Å³ per atom, 3.90 g/cm³", "Neighbours: Zn1 and Zn2 have 4 S at 2.29 to 2.62 Å [ZnS₄ tetrahedron, angles 105 to 113°]. In1 has 4 S (3 at 2.55 and 1 at 2.58 Å) [InS₄ tetrahedron, angles 104 to 114°]. In2 has 6 S (3 at 2.67 and 3 at 2.79 Å) [InS₆ octahedron, angles 85 to 98°]. S1 has 3 In at 2.55 Å. S2 has 1 Zn at 2.62 Å and 3 In at 2.67 Å. S3 has 3 Zn at 2.49 Å and 1 In at 2.58 Å. S4 has 3 Zn at 2.40 Å. S5 has 1 Zn at 2.29 Å and 3 In at 2.79 Å.", "The strongest bonds, judged by their lengths, form layers, and the shortest contact between those is Zn–S at 3.53 Å.", "Formation energy: −0.679 eV per atom, from hcp Zn (space group P6_3/mmc), tetragonal In (space group I4/mmm) and orthorhombic S₈ (space group Fddd).", "Magnetism: no moments. No lower state came from starting with parallel spins.", "Band gap (vdW-DF2): none, or under 0.05 eV, as the valence and conduction bands touch or nearly do. The density of states at the Fermi level, averaged over about 0.1 eV, is 0.03 per eV per atom."]}, "run_times": {"this_calculation": ["VASP, vdW-DF2 single point, 3 runs (9 atoms, light settings): from 33 s (25 k-points, spin-polarised) to 68 s (128 k-points, spin-polarised) on 16 vCPUs, summing to 2.3 min.", "The learned potential PET-OMat, finite-difference Hessian to precondition DFT's relaxation, 2 runs (9 atoms): 9 to 10 s each on 4 vCPUs (AMD EPYC).", "VASP, vdW-DF2 relaxation, 2 runs (9 atoms): 3.2 min (200 k-points, 3 steps) and 6.3 min (121 k-points, 4 steps) on 16 vCPUs.", "VASP, vdW-DF2 single point with band energies (9 atoms, 200 k-points, bands at 315 k-points): 5.4 min on 16 vCPUs (Intel Xeon).", "Together these used 4.6 vCPU-hours."]}}